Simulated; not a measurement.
{"formula": "TlNpWO6", "space_group": "Cm", "property": "Mössbauer parameters", "of": {"nucleus": "237Np"}, "method": {"name": "r²SCAN", "program": "dft", "known_error": "In our tests its isomer shifts missed 6 measured ones by 6 mm/s on average, of a range of 92."}, "notes": ["The parameters are for atoms at rest. They are calculated with harder PAW data than usual. Velocities are for the γ ray of 59.54 keV. They are calculated without the U, on the structure and in the magnetic order that r²SCAN+U gave. The coupling is eQVzz, for the ground level's tabulated quadrupole moment Q of +3886 mb (Stone, IAEA, INDC(NDS)-0833, 2021). A site's number counts its element's sites in the structure's order.", "The isomer shift is against NpAl₂, from the density at the nucleus by a straight line that is fitted to the measured shifts of 6 sites. So few sites, of which only one is in a metal, make the known error itself unsure. The one of Np(VI) was missed by 16 mm/s when it was left out of the fit. We haven't compared this nucleus's calculated couplings with measured ones.", "Spin–orbit coupling is left out, which can move the gradients at and beside Tl, Np and W. In our tests it moved some heavy elements' by next to nothing, and Bi's in Bi₂Se₃ by over half.", "The gradients are those of the magnetic state, whose order, uneven filling of the orbitals or slight distortion can give a site a gradient or an asymmetry that the structure's symmetry forbids.", "The remaining notes are on the crystal's structure and ground state.", "The ground state's moments on neptunium are the spins alone, without the orbital moments that spin–orbit coupling brings. The real moments on neptunium, and their order, may be quite different, or they may vanish.", "With spin–orbit coupling a gap in r²SCAN+U is usually too narrow, so it needn't be nearer the real one than the gap without.", "r²SCAN+U can choose the wrong magnetic order, or give one to a crystal that really has none."], "caution": "The crystal's structure or ground state is in some doubt; see the notes after the results.", "structure": {"cell": {"a": 13.365, "b": 7.398, "c": 7.885, "beta": 124.63}, "sites": [["Tl", "2a", 0, 0, 0], ["Tl", "2a", 0.2982, 0, 0.8061], ["Np", "2a", 0.632, 0, 0.01], ["Np", "2a", 0.6379, 0, 0.5143], ["W", "4b", 0.3866, 0.2496, 0.5073], ["O", "2a", 0.3382, 0, 0.4801], ["O", "2a", 0.5634, 0, 0.1743], ["O", "2a", 0.7008, 0, 0.8464], ["O", "2a", 0.9321, 0, 0.5617], ["O", "4b", 0.0071, 0.3046, 0.4647], ["O", "4b", 0.2648, 0.3073, 0.5758], ["O", "4b", 0.2669, 0.2946, 0.237], ["O", "4b", 0.4937, 0.2067, 0.801]], "relaxed_in": "r²SCAN+U (U = 1 eV on Np and 3 eV on W)", "starting_structure": "a calculated one from the Alexandria database"}, "values": {"sites": {"Np1": {"isomer_shift_mm_per_s": -35, "quadrupole_coupling_mm_per_s": null}, "Np2": {"isomer_shift_mm_per_s": -37, "quadrupole_coupling_mm_per_s": null}}, "mean_isomer_shift_mm_per_s": -36}, "ground_state": {"method": "r²SCAN+U", "program": "dft", "energy_above_hull_meV_per_atom": 67, "magnetic_order": "ferromagnetic", "kind_of_order_is_decided_in_this_method": false}, "notes_on_the_results": {"notes": ["At Np1 the calculation gives a quadrupole coupling eQVzz of +43.53 mm/s, from Vzz = +22.2 towards a neighbouring O and η = 0.93, with Vzz in 10²¹ V/m².", "At Np2 the calculation gives a quadrupole coupling eQVzz of +15.37 mm/s, from Vzz = +7.86 at 78° to its shortest bond (to O) and η = 0.87, with Vzz in 10²¹ V/m².", "No quadrupole coupling is given as a value, since the f shell may be partly filled, and this calculation can't be relied on for which of its orbitals are filled.", "No hyperfine field is given, since at Np it usually comes mostly from the 5f electrons' orbital moment, which needs spin–orbit coupling.", "The remaining notes are on the crystal's structure and ground state.", "The crystal's relaxation began in space group Imma with 18 atoms in the primitive cell, and didn't keep that symmetry.", "The magnetic order is undecided, since an order that lay near or below parallel spins in rougher runs has no final run on this structure.", "The electrons with a U may settle in several states, and this is the lowest that a search found in this cell. An order of f orbitals can distort a crystal far more here than it really does."]}, "run_times": {"this_property": ["r²SCAN single point, 2 runs (36 atoms, spin-polarised): 65 s (15 k-points) and 3.1 min (64 k-points) on 16 vCPUs (Intel Xeon).", "r²SCAN single point with electric field gradients (36 atoms, 64 k-points, spin-polarised, 800 eV cutoff): 13 min on 16 vCPUs (Intel Xeon).", "Together these used 4.5 vCPU-hours."]}}